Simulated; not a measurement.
{"formula": "ScCrSi", "space_group": "Pnma", "property": "altermagnetism and spin splitting", "method": {"name": "r²SCAN", "program": "dft", "known_error": "Its classing of a given order agreed with a second analysis for all 137 antiferromagnets in our tests, so it is as sure as the calculated order and structure."}, "notes": ["In the calculated order, spins are opposed in all of the Cr–Cr pairs at 2.73 Å and in none at 3.91 Å. The real crystal's pattern can be another.", "The remaining notes are on the crystal's structure and ground state.", "r²SCAN puts the magnetic metals Cr, Fe and Co too low in energy beside many of their compounds, so one that has been made can seem unstable, most of all where that element is among its competing phases.", "r²SCAN can give a metal moments that are too large, or that the real one lacks, and can choose the wrong order.", "r²SCAN's large moments on Cr made several metals' volumes over 5% too large in our tests."], "structure": {"cell": {"a": 6.71, "b": 3.908, "c": 7.79}, "sites": [["Sc", "4c", 0.0356, 0.25, 0.1795], ["Cr", "4c", 0.1269, 0.25, 0.5556], ["Si", "4c", 0.2567, 0.25, 0.8704]], "relaxed_in": "r²SCAN", "starting_structure": "a calculated one from the Alexandria database"}, "values": {"is_altermagnet": false, "largest_spin_moment_within_a_sphere_μB": 3.09, "best_other_order_less_best_altermagnet_meV_per_magnetic_atom": -340}, "ground_state": {"method": "r²SCAN", "program": "dft", "energy_above_hull_meV_per_atom": 20, "magnetic_order": "antiferromagnetic"}, "notes_on_the_results": {"notes": ["It isn't an altermagnet, since an inversion takes one spin's atoms to the other's, which makes the two spins' bands the same at every k-point. Of the orders that were searched, the best altermagnet lies 340 meV per Cr higher. That compares the best order of each sort on the structure and k-points of the search's rougher runs, and so leaves out what each gains by relaxing.", "The remaining notes are on the crystal's structure and ground state.", "The crystal lies 20 meV per atom above another structure of this formula, one from our own calculations in space group P4/nmm."]}}